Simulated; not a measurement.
{"material": "amorphous SiO₂/largely crystalline HfO₂ with an oxide layer of Mo", "family": "dipole layers between amorphous silica and largely crystalline hafnia", "design": {"dopant": "Mo", "codopant": null, "share": 50}, "added_cations_1e14_per_cm2": {"Mo": 7.26}, "method": "Learned potentials made this structure. NEP89 quenched the two films, and PET-MAD relaxed them, and then, with every mass set to 25 u, melted the middle of the stack at 5000 K, held it at 3200 K for 4.5 ps, cooled it to 1400 K in 9 ps and then to 100 K, and relaxed it. r²SCAN at 500 eV (PAW, Γ point, dipole correction) then relaxed it for up to 12 steps, towards 0.12 eV/Å. Atoms tagged 0 stayed where the potentials put them, and those tagged 2 moved as one body. The undoped stacks' and crystalline oxides' values were calculated beforehand in the DFT code, with the same PAW files. A threshold shift is the vacuum step of a blank, which is the same stack with a layer of HfO₂, less this stack's.", "check_against_measurements": "This method missed its check: for six elements, differences between mean shifts were 0.32 V off, where 0.25 was allowed and predicting no change gives 0.44. That supports a large change's direction, and not its size. The other quantities are unchecked. No measured shift was compared for Mo.", "limits": "There is no silicon channel, gate metal or fixed charge, and the layer was put at the interface by hand. The potentials have no explicit long-range electrostatics. PET-MAD's energies favour large dipoles more than r²SCAN's do, so it probably exaggerates differences between layers. The slab's free faces can set its gap. The melt's height is fixed by an assumed volume for each oxide, which the added thickness mostly repeats.", "note": "This is one small glass. Its step scatters from glass to glass by 0.6 to 1.2 V, depending on the layer, so only the mean of many is a prediction. A state's shares are as the DFT code divides it among the atoms, and another division would give other shares.", "zero_of_the_shifts": "The blank only adds HfO₂ to HfO₂, which should shift nothing, yet its vacuum step lies 0.26 ± 0.05 V from that of the stack with no layer, for an unknown cause. So the zero of these shifts is unsure by about that much, and those from the blank were mostly more negative than the measured ones. This layer's mean shift is negative from the blank and positive from the stack with no layer, so the calculation doesn't show which way it moves a threshold.", "threshold_shift_of_all_cells_V": {"mean": -0.252, "standard_error": 0.083, "cells": 124, "mean_from_the_stack_with_no_layer": 0.008}, "r2SCAN": {"vacuum_step_hafnia_less_silica_eV": -2.607, "slab_gap_eV": 1.259, "highest_filled_state_shares": {"Si": 0.05, "O": 0.95, "Hf": 0.0, "Mo": 0.0}, "lowest_empty_state_shares": {"Si": 0.0, "O": 0.36, "Hf": 0.05, "Mo": 0.59}, "threshold_shift_V": 0.69, "largest_force_left_eV_per_angstrom": 0.074, "dopants": {"Mo": {"effective_coordination_number": 4.01, "oxygen_bond_angstrom": 1.79, "share_of_its_oxygens_on_Si": 0.15, "share_of_its_oxygens_on_Hf": 0.58}}, "Si_O_Si_bridges": 46, "oxygens_on_one_Si": 5, "O_O_bonds": 0}, "structure_from_the_learned_potentials": {"cell_angstrom": [10.5, 10.5, 31.0], "elements": "Si Si O O Si O Si O O O O O Si O O O Si O O O O Si O O Si O O O O O Si O O O O O O Si O O Si O O O Si O O O O O O Si O Si O O O Si O Si Si O Si Si Si Si Si O Si O Si O O O O Hf O Hf O O Hf O O Hf Hf Hf O Hf Hf O Hf O O O O O O O O Hf Hf O O O Hf Hf O Hf O O O O O Hf O O Hf Hf O O O Hf O O O O O Hf O O O Hf Hf O O O O Hf Hf Hf O O O O O Mo O O O O O Mo Mo O Mo O O O O O O O O O Mo O O O O O Mo Mo O Mo O O", "tags": "11101100101010010100111100111001100011101110011100100000011110100000011022212222111112112111122221212221221222112112221111211121112221221121212111111111111111111111111111111111", "positions_angstrom": [[0.26, 5.939, 10.773], [9.016, 4.626, 12.756], [9.726, 7.121, 10.257], [8.092, 8.083, 7.948], [0.276, 3.086, 9.24], [7.071, 6.854, 11.172], [3.524, 4.917, 7.973], [3.116, 3.634, 7.029], [1.417, 10.311, 10.29], [4.098, 6.416, 5.482], [4.365, 3.228, 11.592], [0.769, 2.7, 6.052], [0.214, 0.64, 11.046], [2.774, 8.664, 6.452], [2.64, 6.227, 7.614], [7.682, 1.469, 9.865], [5.498, 5.743, 6.114], [0.384, 4.635, 9.787], [1.29, 6.825, 5.526], [4.812, 10.078, 6.046], [3.406, 8.569, 10.702], [4.457, 4.59, 10.722], [8.141, 4.438, 11.398], [3.706, 0.667, 10.993], [6.309, 0.128, 6.24], [5.06, 5.32, 7.62], [4.161, 7.6, 15.381], [4.147, 5.999, 11.489], [3.384, 4.534, 9.514], [6.863, 2.955, 7.683], [2.055, 2.389, 7.009], [5.171, 2.047, 9.421], [1.684, 6.646, 10.884], [10.346, 6.828, 7.867], [1.585, 2.335, 8.567], [8.13, 5.674, 8.961], [0.44, 0.959, 12.66], [7.739, 0.566, 11.301], [6.167, 1.215, 11.785], [6.619, 6.899, 6.058], [9.675, 1.625, 13.447], [0.019, 2.178, 10.514], [8.227, 8.062, 13.284], [3.594, 10.123, 8.481], [2.75, 7.057, 6.221], [5.3, 4.94, 16.76], [5.939, 4.74, 10.119], [7.135, 9.496, 11.248], [6.418, 1.572, 5.48], [9.166, 7.465, 5.626], [9.311, 10.423, 10.848], [3.431, 10.082, 6.874], [10.021, 4.987, 6.115], [7.791, 7.989, 6.34], [2.642, 0.963, 6.51], [6.151, 4.342, 5.506], [6.517, 0.387, 7.825], [3.043, 7.208, 11.492], [10.275, 5.538, 12.274], [3.019, 10.052, 10.062], [4.896, 1.765, 11.011], [9.66, 3.036, 8.036], [7.342, 5.439, 10.394], [9.029, 7.041, 8.787], [10.364, 6.546, 6.256], [6.956, 3.012, 6.05], [6.589, 1.735, 8.71], [8.534, 3.008, 5.653], [9.867, 3.431, 6.461], [9.575, 3.258, 13.388], [7.048, 8.177, 12.092], [7.341, 9.453, 5.787], [6.008, 7.386, 25.513], [8.4, 9.135, 23.506], [3.2, 0.386, 25.461], [6.877, 9.453, 17.34], [5.679, 2.136, 23.702], [9.817, 0.382, 23.991], [6.007, 0.386, 25.514], [3.15, 9.137, 23.504], [5.643, 0.376, 20.222], [7.04, 0.317, 21.699], [9.845, 3.022, 17.503], [0.284, 3.734, 19.864], [8.163, 2.105, 21.454], [7.151, 9.135, 25.091], [3.675, 6.339, 19.217], [2.809, 2.192, 21.381], [4.566, 7.386, 23.987], [7.088, 3.939, 21.819], [3.006, 9.266, 21.425], [1.618, 6.867, 21.056], [5.293, 5.668, 20.856], [5.679, 5.635, 23.701], [3.15, 2.137, 23.504], [0.758, 0.383, 25.517], [3.15, 5.639, 23.504], [1.753, 0.461, 21.713], [8.448, 3.887, 25.465], [8.388, 5.682, 21.378], [1.903, 5.633, 25.092], [6.007, 3.887, 25.515], [0.428, 9.134, 23.704], [9.596, 8.967, 19.822], [7.153, 5.635, 25.092], [1.903, 2.134, 25.092], [9.869, 5.768, 19.928], [7.152, 2.135, 25.092], [0.758, 3.884, 25.52], [3.198, 3.886, 25.46], [2.745, 5.54, 15.893], [4.072, 7.495, 21.85], [8.4, 2.137, 23.507], [3.305, 4.917, 17.799], [7.326, 4.976, 19.491], [3.2, 7.386, 25.463], [9.815, 7.384, 23.992], [4.567, 3.887, 23.987], [4.315, 0.399, 21.868], [9.582, 3.894, 21.758], [4.301, 3.68, 21.776], [3.237, 5.596, 21.325], [0.428, 5.634, 23.705], [3.514, 10.057, 14.1], [1.514, 9.154, 20.058], [7.102, 7.376, 20.993], [0.427, 2.134, 23.707], [5.391, 7.477, 19.732], [1.814, 4.04, 21.278], [4.641, 3.874, 19.068], [0.759, 7.384, 25.516], [1.904, 9.132, 25.091], [9.816, 3.883, 23.992], [7.051, 9.592, 19.491], [8.449, 7.386, 25.466], [8.449, 0.384, 25.464], [4.401, 9.214, 19.928], [8.19, 9.091, 21.322], [4.567, 0.387, 23.989], [0.325, 0.374, 20.169], [5.678, 9.137, 23.701], [9.555, 0.322, 21.806], [8.4, 5.638, 23.507], [2.719, 0.141, 17.331], [3.842, 1.475, 19.694], [3.323, 5.825, 14.226], [9.496, 7.414, 21.884], [8.037, 0.754, 17.232], [5.461, 0.536, 17.904], [5.077, 5.184, 14.139], [0.149, 0.405, 17.952], [9.646, 1.411, 16.913], [5.997, 4.08, 20.224], [1.603, 4.505, 18.572], [3.795, 1.311, 17.848], [8.085, 5.442, 13.869], [5.894, 9.763, 15.578], [0.806, 7.267, 18.306], [6.021, 7.771, 17.914], [9.423, 2.063, 19.924], [2.917, 7.367, 13.152], [1.425, 2.044, 19.801], [8.316, 1.047, 12.83], [7.035, 3.285, 15.477], [6.453, 4.863, 15.453], [2.416, 4.688, 13.413], [5.665, 8.231, 12.994], [6.526, 2.232, 20.08], [3.444, 2.82, 17.005], [7.645, 6.101, 16.144], [8.615, 7.227, 14.891], [0.341, 7.486, 19.892], [8.309, 8.552, 16.099], [4.741, 8.962, 14.449], [10.259, 6.956, 14.966], [9.896, 1.286, 15.075]]}, "structure_after_r2SCAN": {"cell_angstrom": [10.5, 10.5, 31.0], "elements": "Si Si O O Si O Si O O O O O Si O O O Si O O O O Si O O Si O O O O O Si O O O O O O Si O O Si O O O Si O O O O O O Si O Si O O O Si O Si Si O Si Si Si Si Si O Si O Si O O O O Hf O Hf O O Hf O O Hf Hf Hf O Hf Hf O Hf O O O O O O O O Hf Hf O O O Hf Hf O Hf O O O O O Hf O O Hf Hf O O O Hf O O O O O Hf O O O Hf Hf O O O O Hf Hf Hf O O O O O Mo O O O O O Mo Mo O Mo O O O O O O O O O Mo O O O O O Mo Mo O Mo O O", "tags": "11101100101010010100111100111001100011101110011100100000011110100000011022212222111112112111122221212221221222112112221111211121112221221121212111111111111111111111111111111111", "positions_angstrom": [[0.304, 5.937, 10.691], [9.12, 4.614, 12.666], [9.737, 7.117, 10.253], [8.092, 8.083, 7.948], [0.274, 3.071, 9.223], [7.081, 6.812, 11.124], [3.524, 4.917, 7.973], [3.116, 3.634, 7.029], [1.411, 10.269, 10.238], [4.098, 6.416, 5.482], [4.381, 3.2, 11.586], [0.769, 2.7, 6.052], [0.215, 0.604, 10.981], [2.774, 8.664, 6.452], [2.64, 6.227, 7.614], [7.692, 1.497, 9.86], [5.498, 5.743, 6.114], [0.395, 4.62, 9.742], [1.29, 6.825, 5.526], [4.812, 10.078, 6.046], [3.454, 8.567, 10.634], [4.479, 4.547, 10.7], [8.208, 4.413, 11.346], [3.668, 0.665, 10.983], [6.309, 0.128, 6.24], [5.06, 5.32, 7.62], [4.138, 7.665, 15.209], [4.171, 5.977, 11.476], [3.392, 4.524, 9.515], [6.863, 2.955, 7.683], [2.055, 2.389, 7.009], [5.165, 2.027, 9.417], [1.736, 6.64, 10.71], [10.346, 6.828, 7.867], [1.585, 2.335, 8.567], [8.13, 5.674, 8.961], [0.458, 0.903, 12.599], [7.741, 0.55, 11.245], [6.147, 1.146, 11.759], [6.619, 6.899, 6.058], [9.703, 1.62, 13.337], [0.011, 2.154, 10.493], [8.241, 8.053, 13.177], [3.594, 10.123, 8.481], [2.75, 7.057, 6.221], [5.388, 4.92, 16.605], [5.964, 4.678, 10.118], [7.142, 9.477, 11.158], [6.418, 1.572, 5.48], [9.166, 7.465, 5.626], [9.312, 10.387, 10.796], [3.431, 10.082, 6.874], [10.021, 4.987, 6.115], [7.791, 7.989, 6.34], [2.642, 0.963, 6.51], [6.151, 4.342, 5.506], [6.517, 0.387, 7.825], [3.063, 7.198, 11.366], [10.385, 5.52, 12.209], [3.018, 10.05, 10.027], [4.884, 1.731, 11.0], [9.66, 3.036, 8.036], [7.359, 5.396, 10.367], [9.029, 7.041, 8.787], [10.364, 6.546, 6.256], [6.956, 3.012, 6.05], [6.589, 1.735, 8.71], [8.534, 3.008, 5.653], [9.867, 3.431, 6.461], [9.666, 3.247, 13.307], [7.056, 8.155, 11.993], [7.341, 9.453, 5.787], [5.993, 7.254, 25.134], [8.385, 9.003, 23.127], [3.185, 0.254, 25.082], [6.926, 9.383, 17.04], [5.664, 2.004, 23.323], [9.802, 0.25, 23.612], [5.992, 0.254, 25.134], [3.136, 9.005, 23.125], [5.61, 0.262, 19.879], [7.013, 0.192, 21.36], [9.903, 3.054, 17.365], [0.234, 3.614, 19.426], [8.127, 1.977, 21.084], [7.137, 9.003, 24.712], [3.688, 6.234, 18.884], [2.78, 2.092, 21.016], [4.551, 7.254, 23.608], [7.072, 3.817, 21.484], [2.982, 9.116, 21.042], [1.64, 6.824, 20.71], [5.3, 5.556, 20.516], [5.664, 5.503, 23.322], [3.135, 2.005, 23.125], [0.743, 0.251, 25.138], [3.135, 5.507, 23.125], [1.749, 0.339, 21.355], [8.433, 3.755, 25.086], [8.385, 5.55, 20.998], [1.888, 5.501, 24.712], [5.992, 3.755, 25.136], [0.413, 9.002, 23.324], [9.59, 8.83, 19.433], [7.138, 5.503, 24.713], [1.888, 2.002, 24.712], [9.888, 5.658, 19.561], [7.137, 2.003, 24.713], [0.743, 3.752, 25.14], [3.184, 3.754, 25.08], [2.833, 5.523, 15.62], [4.088, 7.38, 21.486], [8.385, 2.005, 23.128], [3.326, 4.81, 17.463], [7.316, 4.832, 19.146], [3.185, 7.254, 25.084], [9.801, 7.252, 23.613], [4.552, 3.755, 23.608], [4.291, 0.268, 21.5], [9.566, 3.754, 21.351], [4.306, 3.552, 21.42], [3.224, 5.484, 20.938], [0.413, 5.502, 23.326], [3.515, 10.094, 13.887], [1.506, 9.054, 19.661], [7.114, 7.239, 20.615], [0.412, 2.002, 23.327], [5.403, 7.37, 19.364], [1.819, 3.951, 20.888], [4.586, 3.724, 18.77], [0.745, 7.252, 25.137], [1.89, 9.0, 24.711], [9.801, 3.751, 23.613], [7.031, 9.465, 19.187], [8.434, 7.254, 25.087], [8.434, 0.252, 25.085], [4.388, 9.089, 19.566], [8.178, 8.973, 20.954], [4.552, 0.255, 23.609], [0.329, 0.246, 19.835], [5.663, 9.005, 23.322], [9.538, 0.171, 21.446], [8.385, 5.506, 23.127], [2.796, 0.09, 16.854], [3.764, 1.321, 19.319], [3.443, 5.808, 13.968], [9.495, 7.287, 21.505], [8.036, 0.745, 17.07], [5.48, 0.461, 17.596], [5.248, 5.266, 13.996], [0.203, 0.346, 17.634], [9.628, 1.422, 16.767], [5.966, 3.964, 19.898], [1.632, 4.396, 18.229], [3.831, 1.247, 17.469], [8.212, 5.442, 13.776], [5.969, 9.769, 15.3], [0.832, 7.143, 17.944], [6.023, 7.712, 17.553], [9.366, 1.873, 19.55], [2.87, 7.349, 13.014], [1.375, 1.942, 19.481], [8.324, 1.068, 12.756], [7.159, 3.292, 15.342], [6.576, 4.872, 15.332], [2.596, 4.595, 13.2], [5.645, 8.182, 12.835], [6.49, 2.111, 19.746], [3.526, 2.756, 16.608], [7.771, 6.098, 16.024], [8.741, 7.204, 14.736], [0.338, 7.369, 19.517], [8.435, 8.542, 15.946], [4.73, 8.985, 14.246], [10.39, 6.997, 14.787], [9.897, 1.289, 14.971]]}, "run_times": ["melt and quench of 2 cells with the learned potential PET-MAD, 64 runs (176 atoms): 2,245 to 7,920 s each on 4 vCPUs (AMD EPYC, Intel Xeon).", "r²SCAN relaxation, 128 runs (176 atoms): 134 to 1,519 s each on 16 vCPUs (AMD EPYC, Intel Xeon).", "HSE06 single point, 4 runs (176 atoms): 613 to 1,022 s each on 16 vCPUs (AMD EPYC, Intel Xeon)."]}